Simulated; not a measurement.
{"series": "Capture at the levels of La_Hf–H_i in Hf₀.₅Zr₀.₅O₂ in hafnia's polar orthorhombic form, with Hf and Zr in alternate (001) planes", "what_changes": "the charge", "about": "These values are gathered from the members' own records, and the series may have further members that aren't given here. A pair of members is compared in the methods that have both. The methods disagree on it if two put it in opposite orders, each by more than any stated margin, and it's otherwise too close to tell if one is within that margin. Signs are counted likewise. A percentage is null where the mean size is within the margin. Agreement between methods doesn't show that they're right.", "quantities": [{"quantity": "the level above the valence band, in eV", "methods_and_checks": ["DFT, in supercells of 120 to 224 sites, with the screened hybrid HSE06, r²SCAN with 1/ε∞ of exact exchange (DD-r²SCAN), the middle-range hybrid HISS and plain r²SCAN. Each has its own band edges and its own curves, along the line between the two charges' minima. A small v is a vacancy. HSE06's levels passed their lab check, missing 55 measured ones, mostly in Si, Ge and GaN, by 0.13 eV on average (10% of the gap), while HISS's and r²SCAN's failed it. HSE06's differences within a host missed by 0.14 eV, nearly their own mean size, its only three in oxides were about 0.4 eV too shallow, and no gate oxide or silicon nitride was checked."], "members": [{"member": "(+2/+1)", "note": "Its own record has further notes. It's outside the gap in r²SCAN. The search for starts, in HSE06 or r²SCAN, met a state well under its own lowest La_Hf–H_i(+2), at this charge or another, in which the host had rearranged further or another defect had formed. That state wasn't taken as a start. The search for starts, in HSE06 or r²SCAN, met a state well under its own lowest La_Hf–H_i(+1), at this charge or another, in which the host had rearranged further or another defect had formed. That state wasn't taken as a start.", "HSE06": 0.47, "DD-r²SCAN": 0.83, "HISS": 0.89}, {"member": "(+1/0)", "note": "Its own record has further notes. The search for starts, in HSE06 or r²SCAN, met a state well under its own lowest La_Hf–H_i(+1), at this charge or another, in which the host had rearranged further or another defect had formed. That state wasn't taken as a start.", "HSE06": 0.66, "DD-r²SCAN": 1.02, "r²SCAN": 0.06}, {"member": "(0/-1)", "note": "-1 is never the stable charge.", "HSE06": 5.32, "DD-r²SCAN": 5.7, "HISS": 6.06, "r²SCAN": 4.44}]}, {"quantity": "the mean of the two charges' relaxation energies, in eV", "methods_and_checks": ["DFT, in supercells of 120 to 224 sites, with the screened hybrid HSE06, r²SCAN with 1/ε∞ of exact exchange (DD-r²SCAN), the middle-range hybrid HISS and plain r²SCAN. Each has its own band edges and its own curves, along the line between the two charges' minima. A small v is a vacancy. These missed their lab check: 20 in HSE06, mostly in GaN, were too large by 0.17 eV on average (53% of their mean), as an offset and not a factor, though changes within a host were good to 28%."], "members": [{"member": "(+2/+1)", "note": "Its own record has further notes. HSE06's, DD-r²SCAN's, HISS's and r²SCAN's rest on an extended curve.", "HSE06": 1.24, "DD-r²SCAN": 1.28, "HISS": 1.39}, {"member": "(+1/0)", "note": "Its own record has further notes. HSE06's, DD-r²SCAN's and r²SCAN's rest on an extended curve.", "HSE06": 1.33, "DD-r²SCAN": 1.41, "HISS": 1.54}, {"member": "(0/-1)", "note": "-1 is never the stable charge. HSE06's, DD-r²SCAN's, HISS's and r²SCAN's rest on an extended curve.", "HSE06": 1.12, "HISS": 1.12}]}, {"quantity": "the classical barrier to capturing an electron, in eV, where the level is in the gap and the curves give one under 2.5", "methods_and_checks": ["DFT, in supercells of 120 to 224 sites, with the screened hybrid HSE06, r²SCAN with 1/ε∞ of exact exchange (DD-r²SCAN), the middle-range hybrid HISS and plain r²SCAN. Each has its own band edges and its own curves, along the line between the two charges' minima. A small v is a vacancy. These missed their lab check: half of 16 in HSE06 were 0.12 to 2.3 eV where the measured activation energy is under 0.09, so a high one doesn't show that the real capture is slow."], "members": [{"member": "(+2/+1)", "note": "Its own record has further notes. HSE06's rests on an extended curve."}, {"member": "(+1/0)", "note": "Its own record has further notes."}, {"member": "(0/-1)", "note": "-1 is never the stable charge. HSE06's, DD-r²SCAN's, HISS's and r²SCAN's rest on an extended curve.", "DD-r²SCAN": 0.05}]}, {"quantity": "the classical barrier to capturing a hole, in eV, where the level is in the gap and the curves give one under 2.5", "methods_and_checks": ["DFT, in supercells of 120 to 224 sites, with the screened hybrid HSE06, r²SCAN with 1/ε∞ of exact exchange (DD-r²SCAN), the middle-range hybrid HISS and plain r²SCAN. Each has its own band edges and its own curves, along the line between the two charges' minima. A small v is a vacancy. These missed their lab check: half of 16 in HSE06 were 0.12 to 2.3 eV where the measured activation energy is under 0.09, so a high one doesn't show that the real capture is slow."], "members": [{"member": "(+2/+1)", "note": "Its own record has further notes. DD-r²SCAN's and HISS's rest on an extended curve.", "DD-r²SCAN": 0.02, "HISS": 0.04}, {"member": "(+1/0)", "note": "Its own record has further notes. HSE06's, DD-r²SCAN's and r²SCAN's rest on an extended curve.", "HSE06": 0.06, "DD-r²SCAN": 0.01, "HISS": 0.02}, {"member": "(0/-1)", "note": "-1 is never the stable charge. HSE06's is over 2.5."}]}]}